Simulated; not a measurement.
{"formula": "Au2S", "space_group": "Pn-3m", "property": "Seebeck coefficient against doping and temperature", "of": {"carriers": "holes"}, "method": {"name": "Boltzmann equation at a constant relaxation time, on HSE06's bands with spin–orbit coupling, as our own script fitted them to its levels and r²SCAN's", "program": "The DFT code and BoltzTraP2 26.3.1"}, "notes": ["BoltzTraP2 interpolated the bands from 83 k-points that symmetry leaves distinct, and misses further points near the edges by about 2 meV.", "Each mass is that of one parabolic band with as many holes and the same conductivity or Seebeck coefficient.", "While one sign of carrier conducts, the coefficient depends on how the relaxation time changes with energy, and not on its length. The second set of values has scattering in proportion to the density of states, which in doped crystals missed measurements by more, nearly always falling short, and sometimes had the wrong sign.", "Doping only moves the Fermi level in the static crystal's bands, which is crude at 10²¹ per cm³. Phonon drag and polarons are left out, and whether the crystal can be so doped or so heated isn't calculated.", "The remaining notes are on the crystal's structure and ground state.", "The gap in r²SCAN is typically 20 to 30% too narrow, by our tests.", "With spin–orbit coupling a gap in r²SCAN is usually too narrow, so it needn't be nearer the real one than the gap without."], "caution": "Some of these results are doubtful; see the notes after them.", "values": {"net_doping_per_cm3": [1e+18, 1e+19, 1e+20, 1e+21], "seebeck_coefficient_microvolt_per_K": {"300 K": [405, 218, 87, 40], "600 K": [529, 335, 169, 86], "900 K": [620, 424, 243, 128]}, "seebeck_coefficient_with_scattering_by_density_of_states_microvolt_per_K": {"300 K": [331, 146, 20, -5], "600 K": [435, 241, 72, -1], "900 K": [507, 311, 127, 15]}, "conductivity_over_relaxation_time_1e18_per_ohm_m_s": {"300 K": [0.047, 0.44, 3.2, 15], "600 K": [0.033, 0.32, 2.6, 15], "900 K": [0.024, 0.23, 2.1, 14]}, "fermi_level_below_the_valence_band_top_eV": {"300 K": [-0.06, 0.01, 0.12, 0.32], "600 K": [-0.19, -0.06, 0.08, 0.3], "900 K": [-0.35, -0.17, 0.02, 0.27]}, "conductivity_mass_in_electron_masses": {"300 K": [0.6, 0.64, 0.88, 1.9], "600 K": [0.86, 0.89, 1.1, 1.9], "900 K": [1.2, 1.2, 1.3, 2.0]}, "seebeck_mass_in_electron_masses": {"300 K": [0.5, 0.52, 0.66, 1.3], "600 K": [0.66, 0.67, 0.78, 1.5], "900 K": [0.89, 0.9, 0.99, 1.6]}, "highest_power_factor_over_relaxation_time_1e10_W_per_m_K2_s": {"300 K": 2.5, "600 K": 11, "900 K": 23}, "doping_at_that_power_factor_per_cm3": {"300 K": 4e+19, "600 K": 1e+21, "900 K": 1e+21}, "seebeck_coefficient_at_that_power_factor_microvolt_per_K": {"300 K": 126, "600 K": 86, "900 K": 128}, "with_a_coefficient_of_at_least_100_microvolt_per_K": {"highest_power_factor_over_relaxation_time_1e10_W_per_m_K2_s": {"600 K": 9.0}, "doping_at_that_power_factor_per_cm3": {"600 K": 5e+20}, "seebeck_coefficient_at_that_power_factor_microvolt_per_K": {"600 K": 101}}, "gap_of_these_bands_eV": 2.44}, "structure": {"origin_choice": 2, "cell": {"a": 5.279}, "sites": [["Au", "4b", 0, 0, 0], ["S", "2a", 0.25, 0.25, 0.25]], "relaxed_in": "r²SCAN", "starting_structure": "a measured one from the Crystallography Open Database"}, "ground_state": {"method": "r²SCAN", "program": "dft", "energy_above_hull_meV_per_atom": 0, "magnetic_order": "none"}, "notes_on_the_results": {"notes": ["The bands are r²SCAN's, corrected by a fit to HSE06's own levels at 61 k-points. Near the edges the fit misses a point that is left out of it by about 20 meV, on average.", "The bands have a gap of 2.44 eV, against a gap of 2.00 eV in r²SCAN with spin–orbit coupling.", "Within 0.3 eV of their top, the valence bands have maxima at Γ (one valley). Near the conduction band's bottom the fit misses one of HSE06's own levels by 48 meV.", "The highest power factor is sought among the dopings of 10¹⁷ to 10²¹ per cm³ that give the coefficient the carriers' own sign, and leave the Fermi level within 0.5 eV of the gap. At 600 and 900 K it is still rising at one of those limits. At 600 K its coefficient is under 100 μV/K in size, so the carriers' own conduction of heat would leave a poor thermoelectric.", "The remaining notes are on the crystal's structure and ground state.", "Its volume ends 16% larger than in the measured structure from which it began, which is beyond the usual error."], "on_the_method": {"known_error": "In our only tests with gaps over 1 eV in r²SCAN, on three oxides and TiCoSb, whose gaps reach 2.2 eV, it fell short of all 14 measured coefficients, typically by a third."}}, "run_times": {"this_property": ["r²SCAN+SOC single point with band energies, 5 runs (6 atoms, 54 k-points): from 7 s (bands at 14 k-points) to 20 s (bands at 19 k-points) on 4 vCPUs, summing to 57 s.", "r²SCAN+SOC single point with band energies (6 atoms, 54 k-points, bands at 60 k-points): 10 s on 16 vCPUs (AMD EPYC).", "Gaussian-process model of a hybrid's correction to the bands, 4 runs: 1 s each on 4 vCPUs (Intel Xeon), summing to 4 s.", "HSE06+SOC single point with band energies, 3 runs (6 atoms, 32 k-points, light settings): from 65 s (bands at 17 k-points) to 1.8 min (bands at 21 k-points) on 16 vCPUs, summing to 4.5 min.", "BoltzTraP2, band interpolation and Boltzmann transport (6 atoms, 7 bands, 83 irreducible k-points): 6 s on 4 vCPUs (Intel Xeon).", "BoltzTraP2, band interpolation and search for valleys (6 atoms, 7 bands, 83 irreducible k-points): 5 s on 4 vCPUs (Intel Xeon).", "Together these used 79 vCPU-minutes."]}}